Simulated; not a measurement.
{"formula": "Sc5PdCu4", "space_group": "P4/mmm", "property": "orbital make-up of the electronic states", "method": {"name": "r²SCAN, with Löwdin's projections of the states", "program": "our DFT code", "known_error": "In our tests on 61 crystals, our DFT code and VASP agreed within 0.05 eV on a centre and 1 point on a share nine times in ten, but another choice of orbitals often changes a share by 10 to 60% of itself, and typically moves a centre by 0.1 eV, or by 0.3 for an early metal's d and 0.7 for a metal's p."}, "notes": ["Our DFT code projects the states on free atoms' orbitals, made orthogonal by Löwdin's method, and our own script averages over energy, so counts and shares are approximate.", "A shell's centre is the mean energy of the middle 80% of its filled states, over all its element's atoms, and its marks are the means around their 10% and 90% points. Its count includes its share of the bonds, so a formally empty shell has one too.", "Energies are from the Fermi level, and states are counted down to −12 eV, or −17 for Sc 3d. A shell may have gaps between its marks, so its centre is a mean and needn't be a level. Weight in a distant band can pull a mark far out, and the centre too.", "Densities of states are of both spins, and are converged to about 5%, except beside narrow peaks and in dips. Those at the Fermi level are averaged over about 0.1 eV, so beside a steep edge they take in its tail.", "The rest of the states lies in shells that aren't named, such as most elements' outer s, or in no orbital, as between the atoms. Most metals' empty p shells aren't projected on, so their neighbours' counts and shares take in part of that weight.", "The d shell of Sc is wide enough to take in part of the neighbours' states, so its weight in the filled states and at the Fermi level can be too high."], "structure": {"cell": {"a": 3.247, "c": 16.248}, "sites": [["Sc", "1a", 0, 0, 0], ["Sc", "2g", 0, 0, 0.1987], ["Sc", "2g", 0, 0, 0.397], ["Pd", "1d", 0.5, 0.5, 0.5], ["Cu", "2h", 0.5, 0.5, 0.0982], ["Cu", "2h", 0.5, 0.5, 0.2985]], "relaxed_in": "r²SCAN", "starting_structure": "a calculated one from the Alexandria database"}, "values": {"filled_shells": {"Sc 3d": {"electrons_per_atom": 1.9, "centre_eV": -1.99, "lower_mark_eV": -4.2, "upper_mark_eV": -0.3}, "Pd 4d": {"electrons_per_atom": 9.3, "centre_eV": -3.68, "lower_mark_eV": -4.5, "upper_mark_eV": -2.6}, "Cu 3d": {"electrons_per_atom": 9.7, "centre_eV": -3.36, "lower_mark_eV": -3.9, "upper_mark_eV": -2.8}}, "states_at_the_fermi_level_per_eV_per_atom": 0.62, "mean_states_per_eV_per_atom_in_ranges_from_the_fermi_level": {"−1.5 to 0 eV": 0.57, "−0.3 to 0 eV": 0.66, "0 to 0.3 eV": 0.65, "0 to 1.5 eV": 0.91}, "shares_at_the_fermi_level_percent": {"Sc 3d": 60, "Cu 3d": 7, "Pd 4d": 3, "the rest": 31}, "states_at_the_fermi_level_per_eV_per_atom_of_its_element": {"Sc 3d": 0.75, "Pd 4d": 0.16, "Cu 3d": 0.11}}, "ground_state": {"method": "r²SCAN", "program": "our DFT code", "energy_above_hull_meV_per_atom": 2, "magnetic_order": "none"}, "notes_on_the_results": {"notes": ["Within 1.5 eV of the Fermi level the density of states, per eV and atom and averaged over about 0.1 eV, is highest (1.62) at +0.65 eV. It stays above half of that from +0.38 to +1.03 eV. Within 1.5 eV of the Fermi level it is lowest (0.26) at the lower end of that range."]}, "run_times": {"this_property": ["Our DFT code, r²SCAN single point with density of states (10 atoms, 363 k-points, 1,600-point k-mesh for the density of states): 17 s on 16 vCPUs (AMD EPYC)."]}}